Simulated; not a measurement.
{"formula": "C10H18O4", "space_group": "P-1", "property": "band gap under pressure", "method": {"name": "r²SCAN+rVV10, from cells of slightly less and more volume with the shape and atoms relaxed, at 0 K", "program": "dft", "known_error": "In our tests of r²SCAN on nine mostly stiff crystals without moments, the gap's dE/d ln V was on average 1.0 eV from the measured one and its dE/dP 7 meV per GPa, though a soft crystal's error per GPa can be many times that."}, "notes": ["Its molecules, chains or layers are only weakly bound to one another, so the modulus, and any slope per GPa, is rough.", "The remaining notes are on the crystal's structure and ground state.", "In a crystal of molecules, the gap in r²SCAN+rVV10 was typically 35 to 45% narrower than by G₀W₀ in our tests."], "values": {"gap_slope_with_pressure_meV_per_GPa": -113, "gap_slope_with_log_volume_eV": 1.44, "least_direct_gap_slope_with_log_volume_eV": 1.18, "hydrostatic_bulk_modulus_GPa": 12.8}, "structure": {"cell": {"a": 4.222, "b": 7.731, "c": 8.593, "alpha": 113.41, "beta": 89.92, "gamma": 98.31}, "sites": [["C", "2i", 0.0313, 0.4939, 0.0842], ["C", "2i", 0.1892, 0.3251, 0.0644], ["C", "2i", 0.2366, 0.0974, 0.359], ["C", "2i", 0.323, 0.1311, 0.2019], ["C", "2i", 0.3614, 0.2669, 0.5232], ["H", "2i", -0.024, 0.0595, 0.3559], ["H", "2i", 0.1883, 0.5121, 0.8502], ["H", "2i", 0.1914, 0.6215, 0.1691], ["H", "2i", 0.2561, 0.3925, 0.5357], ["H", "2i", 0.241, 0.0064, 0.0858], ["H", "2i", 0.3048, 0.2352, 0.6339], ["H", "2i", 0.3376, 0.9712, 0.35], ["H", "2i", 0.378, 0.6948, 0.474], ["H", "2i", 0.4184, 0.8293, 0.8003], ["O", "2i", 0.1689, 0.2885, 0.2041], ["O", "2i", 0.3236, 0.2337, 0.9402]], "relaxed_in": "r²SCAN+rVV10", "starting_structure": "a measured one from the Crystallography Open Database"}, "ground_state": {"method": "r²SCAN+rVV10", "program": "dft", "energy_above_hull_meV_per_atom": 116, "band_gap_eV": 5.27, "magnetic_order": "none"}, "notes_on_the_results": {"notes": ["With 2% less and more volume (steps of 0.02 in ln V), and the shape and atoms relaxed, the pressure changes by +0.28 and −0.23 GPa, which is a bulk modulus of 12.8 GPa. Each 1% of volume changes a by 0.44%, b by 0.26% and c by 0.20%, and the angles too.", "The r²SCAN+rVV10 gap changes by −29 meV when squeezed and by +28 meV when stretched, so dE/d ln V is 1.44 eV and dE/dP is −112.7 meV per GPa.", "The least direct gap changes by −24 meV when squeezed and by +23 meV when stretched, so its dE/d ln V is 1.18 eV and its dE/dP is −92.3 meV per GPa.", "The remaining notes are on the crystal's structure and ground state.", "Its volume ends 7% smaller than in the measured structure from which it began. The calculation leaves out thermal and zero-point expansion."]}, "run_times": {"this_property": ["r²SCAN+rVV10 relaxation in a fixed cell, 11 runs (32 atoms, 180 k-points): from 17 s (1 step) to 73 s (5 steps) on 16 vCPUs, summing to 5.9 min.", "r²SCAN+rVV10 single point with band energies, 3 runs (32 atoms, 48 k-points): from 6 s to 7 s (both of those: bands at 90 k-points) on 16 vCPUs (AMD EPYC), summing to 19 s.", "Together these used 1.7 vCPU-hours."]}}